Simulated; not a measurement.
{"formula": "Pd8Al2B", "space_group": "C2/m", "property": "electric field gradients and quadrupole couplings", "method": {"name": "r²SCAN", "program": "our DFT code", "known_error": "In our tests on 74 crystals, 83 quadrupole couplings of various elements lay typically 10% from the measured ones, and within 25% four times in five, though small ones can be far off."}, "notes": ["The gradients are for atoms at rest. Vzz is the tensor's principal value of largest size. A coupling is the size of eQVzz/h, for the isotope's tabulated quadrupole moment Q (Stone, IAEA, INDC(NDS)-0833, 2021). A site's number counts its element's sites in the structure's order."], "caution": "Some of these results are doubtful; see the notes after them.", "structure": {"cell": {"a": 14.216, "b": 4.308, "c": 5.421, "beta": 111.31}, "sites": [["Pd", "4i", 0.0969, 0, 0.3995], ["Pd", "4i", 0.1421, 0, 0.9397], ["Pd", "4i", 0.2946, 0, 0.7203], ["Pd", "4i", 0.4837, 0, 0.2296], ["Al", "4i", 0.3212, 0, 0.2934], ["B", "2a", 0, 0, 0]], "relaxed_in": "r²SCAN", "starting_structure": "a calculated one from the Alexandria database"}, "values": {"sites": {"Pd1": {"Vzz_1e21_V_per_m2": -1.44, "asymmetry": 0.38, "isotope": "105Pd", "quadrupole_coupling_size_MHz": 23.0, "highest_NQR_line_MHz": 6.71}, "Pd2": {"Vzz_1e21_V_per_m2": 3.94, "asymmetry": 0.2, "isotope": "105Pd", "quadrupole_coupling_size_MHz": 62.9, "highest_NQR_line_MHz": 18.7}, "Pd3": {"Vzz_1e21_V_per_m2": 2.59, "asymmetry": 0.31, "isotope": "105Pd", "quadrupole_coupling_size_MHz": 41.3, "highest_NQR_line_MHz": 12.2}, "Pd4": {"Vzz_1e21_V_per_m2": 2.58, "asymmetry": 0.41, "isotope": "105Pd", "quadrupole_coupling_size_MHz": 41.2, "highest_NQR_line_MHz": 12.0}, "Al": {"Vzz_1e21_V_per_m2": 0.89, "asymmetry": 0.62, "Vzz_axis": "at 74° to its shortest bond (to Pd)", "isotope": "27Al", "quadrupole_coupling_size_MHz": 3.15, "highest_NQR_line_MHz": 0.887}, "B": {"Vzz_1e21_V_per_m2": 1.19, "asymmetry": 0.48, "isotope": "11B", "quadrupole_coupling_size_MHz": 1.17, "highest_NQR_line_MHz": 0.607}}}, "ground_state": {"method": "r²SCAN", "program": "our DFT code", "energy_above_hull_meV_per_atom": 86, "magnetic_order": "none"}, "notes_on_the_results": {"notes": ["By Löwdin's projections, Al's p orbital along the axis of Vzz holds 0.68 electrons, and the two across it 0.72 each on average. These counts move charge from anions to cations, so they compare only between sites with like neighbours, and to about 0.03 electron. In our tests an imbalance of under 0.2 electron followed the gradient poorly.", "The gradient at Pd1, Pd2, Pd3 and Pd4 is what is left of large parts that cancel. In our repeats of gradients over 0.3 × 10²¹ V/m² that passed our other checks, our DFT code's and VASP's sizes differed by over a quarter at 3 of 36 sites of Pd and 12 of 55 of Pt.", "At Pd1, Pd2, Pd3, Pd4 and B, a coarser mesh of k-points may change the gradient by up to a quarter, or by 0.04 × 10²¹ V/m² where it is small."]}, "run_times": {"this_property": ["Our DFT code, r²SCAN single point with electric field gradients, 2 runs (11 atoms): 8 s (576 k-points) and 13 s (1,296 k-points) on 16 vCPUs (AMD EPYC).", "Our DFT code, r²SCAN single point (11 atoms, 576 k-points): 9 s on 16 vCPUs (AMD EPYC).", "Together these used 8.0 vCPU-minutes."]}}